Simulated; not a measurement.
{"formula": "MgGaRhO4", "space_group": "Imma", "property": "electronic permittivity and Born charges", "method": {"name": "HSE06 perturbation theory, with the ions held, on the structure from r²SCAN", "program": "dft", "known_error": "In our tests of HSE06 on 19 crystals without moments, the electronic permittivity was typically 2% from the measured one, and at worst 35% too low."}, "notes": ["The indices and the reflectance, at normal incidence, hold well below the gap and above the vibrations, and the polarisability is by Clausius and Mossotti's relation. A single permittivity is a mean over directions, and the single index and the reflectance follow from the mean electronic permittivity. The principal indices are listed lowest first, and the birefringence is their spread.", "Tensors have x along a and y in the plane of a and b, and a Born tensor is that of the atom at its site's listed position, with a row for each direction of the field. An element's sites are numbered in the structure's order.", "The structure's stability wasn't tested in HSE06."], "caution": "Some of these results are doubtful; see the notes after them.", "structure": {"cell": {"a": 5.859, "b": 5.975, "c": 8.351}, "sites": [["Mg", "4c", 0.25, 0.25, 0.25], ["Ga", "4e", 0, 0.25, 0.637], ["Rh", "4a", 0, 0, 0], ["O", "8h", 0, 0.0114, 0.2457], ["O", "8i", 0.2409, 0.25, 0.0006]], "relaxed_in": "r²SCAN", "starting_structure": "a calculated one from the Alexandria database"}, "values": {"electronic_permittivity": 4.39, "refractive_index": 2.1, "principal_refractive_indices": [2.048, 2.086, 2.152], "birefringence": 0.104, "reflectance_below_the_gap": 0.125, "electronic_polarisability_Å3_per_formula_unit": 9.26, "electronic_permittivity_tensor": [[4.19, 0, 0], [0, 4.63, 0], [0, 0, 4.35]], "born_charges_e": [{"site": "Mg", "mean": 2.1, "tensor": [[2.0, 0, 0.52], [0, 2.2, 0], [0.69, 0, 2.1]]}, {"site": "Ga", "mean": 3.2, "tensor": [[3.74, 0, 0], [0, 2.57, 0], [0, 0, 3.29]]}, {"site": "Rh", "mean": 2.43, "tensor": [[2.06, 0, 0], [0, 3.0, -0.37], [0, -0.25, 2.22]]}, {"site": "O1", "mean": -1.87, "tensor": [[-1.37, 0, 0], [0, -1.74, 0.3], [0, 0.39, -2.51]]}, {"site": "O2", "mean": -1.99, "tensor": [[-2.52, 0, 0.41], [0, -2.15, 0], [0.37, 0, -1.3]]}]}, "ground_state": {"method": "r²SCAN", "program": "dft", "energy_above_hull_meV_per_atom": 0, "magnetic_order": "none"}, "notes_on_the_results": {"notes": ["Where the gap without exact exchange is narrow or closed, as it is here, HSE06's electronic permittivity can be far off.", "The remaining notes are on the crystal's structure and ground state.", "In our tests on compounds of Rh, Ir, Pd, Pt or Au with oxygen or a halogen, so narrow a gap in r²SCAN was typically 45 to 65% narrower than HSE06's, which may itself be too wide."]}, "run_times": {"this_property": ["HSE06 single point (14 atoms, 4×4×4 k-mesh): 20 s on 16 vCPUs (AMD EPYC).", "HSE06 DFPT permittivity and Born charges with their ground state (14 atoms, 4×4×4 k-mesh, further k-points of its own for the field's response): 96 s on 16 vCPUs (AMD EPYC).", "Together these used 31 vCPU-minutes."]}}